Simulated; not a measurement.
{"formula": "Sr2MgWO6", "space_group": "Fm-3m", "property": "infrared spectrum", "method": {"name": "r²SCAN, from the harmonic vibrations at Γ and the Born charges", "program": "dft", "known_error": "In our tests of r²SCAN on 200 measured infrared and Raman lines of 41 crystals, half of the frequencies were within 1.6% and nine in ten within 7%, soft ones worst, but no intensity was compared with a measurement."}, "notes": ["By symmetry, the optical modes are A1g + Eg + 2T2g, seen in Raman spectra alone; 4T1u, seen in infrared spectra alone; and T1g + T2u, seen in neither.", "Only a few kinds of bond are examined in naming a mode's motion, so it may also stretch others.", "The lines are at their harmonic, transverse frequencies, and a negative one is imaginary. Stability away from Γ wasn't calculated. Intensities are areas, averaged over directions and for a mole of the formula as it's written. A relative one has the largest as 100, and is null where symmetry forbids the line. Only the main shares of the kinetic energy are given.", "The values leave out spin–orbit coupling.", "The remaining notes are on the crystal's structure and ground state.", "A real form can lie above another if it is made at high pressure or temperature. DFT can also misrank two forms, as r²SCAN puts rutile above anatase, and hcp Co above bcc.", "In a wide-gap oxide of Ti, V, Nb, Ta, Mo or W, the gap in r²SCAN is typically 0 to 15% below the measured edge of absorption, by our tests."], "caution": "Some of these results are doubtful; see the notes after them.", "structure": {"cell": {"a": 7.911}, "sites": [["Sr", "8c", 0.25, 0.25, 0.25], ["Mg", "4a", 0, 0, 0], ["W", "4b", 0.5, 0.5, 0.5], ["O", "24e", 0.2581, 0, 0]], "relaxed_in": "r²SCAN", "starting_structure": "a calculated one from the Materials Project"}, "values": {"infrared_active_lines": 4, "strongest_line_cm-1": null, "as_calculated_for_the_unstable_structure": {"strongest_line_cm-1": 289, "its_intensity_km_per_mol": 4362, "total_intensity_km_per_mol": 9465, "highest_polar_longitudinal_frequency_cm-1": 785, "lines": [{"frequency_cm-1": -113, "symmetry": "T1g", "relative_intensity": null, "raman_active": false, "kinetic_energy": "O 100%"}, {"frequency_cm-1": 112, "symmetry": "T1u", "relative_intensity": 31, "raman_active": false, "kinetic_energy": "Sr 62%, O 21%, W 17%"}, {"frequency_cm-1": 122, "symmetry": "T2g", "relative_intensity": null, "raman_active": true, "kinetic_energy": "Sr 99%"}, {"frequency_cm-1": 226, "symmetry": "T2u", "relative_intensity": null, "raman_active": false, "kinetic_energy": "O 100%"}, {"frequency_cm-1": 289, "symmetry": "T1u", "relative_intensity": 100, "raman_active": false, "kinetic_energy": "O 63%, W 33%"}, {"frequency_cm-1": 377, "symmetry": "T1u", "relative_intensity": 10, "raman_active": false, "kinetic_energy": "Mg 91%", "motion": "stretches Mg–O"}, {"frequency_cm-1": 448, "symmetry": "T2g", "relative_intensity": null, "raman_active": true, "kinetic_energy": "O 99%"}, {"frequency_cm-1": 625, "symmetry": "Eg", "relative_intensity": null, "raman_active": true, "kinetic_energy": "O 100%", "motion": "stretches W–O and Mg–O"}, {"frequency_cm-1": 662, "symmetry": "T1u", "relative_intensity": 76, "raman_active": false, "kinetic_energy": "O 97%", "motion": "stretches W–O and Mg–O"}, {"frequency_cm-1": 873, "symmetry": "A1g", "relative_intensity": null, "raman_active": true, "kinetic_energy": "O 100%", "motion": "stretches W–O and Mg–O"}]}}, "ground_state": {"method": "r²SCAN", "program": "dft", "energy_above_hull_meV_per_atom": 6, "magnetic_order": "none"}, "notes_on_the_results": {"notes": ["No line or strength counts as a value, since the structure is unstable.", "The Born charges, as means over directions and each element's atoms, are 2.56 for Sr, 2.78 for Mg, 6.73 for W and −2.44 for O. A line's dipole needn't follow from the mean Born charges, since their principal values run from −3.69 to −1.81 for O. A flat surface's strongest phonon polariton, at which the permittivity is −1, lies at 756 cm⁻¹.", "An imaginary frequency means that in r²SCAN the crystal would distort along that vibration. Moving the atoms along the vibration at 113i cm⁻¹ would lower the space group to I4/m, R-3 or C2/m, or further, depending on how its components are combined.", "The remaining notes are on the crystal's structure and ground state.", "The crystal lies 6 meV per atom above another structure of this formula, one from the Materials Project in space group I4/m."]}, "run_times": {"this_property": ["r²SCAN DFPT Γ-point phonons, permittivity and Born charges with their ground state (10 atoms, 4×4×4 k-mesh, further k-points of its own for the field's response): 32 s on 4 vCPUs (AMD EPYC)."]}}